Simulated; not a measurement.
{"formula": "CaNpP2", "space_group": "R-3m", "property": "magnetic ground state among collinear orders", "method": {"name": "r²SCAN", "program": "dft", "known_error": "On compounds of Ce, Yb and the actinides in our tests, it told rightly whether a magnet has a net moment or is an antiferromagnet in 29 of 41, and gave moments to 30 of 43 that have no magnetic order."}, "notes": ["The moments are spins alone, and a site's is that within a sphere whose radius is about 0.4 of its atom's shortest bond.", "The values with spin–orbit coupling rest on a further run, with no atom moved and the spins started along c. All the others leave it out. A small change in an actinide's spin doesn't show that the coupling matters little.", "A partly filled 5f shell has several states in r²SCAN, and a calculation can end in one that is up to 0.1 eV per atom above the lowest, with another gap and another ranking of the magnetic orders. In our tests, r²SCAN's volumes for metals with moments on uranium, plutonium or americium ran from 6% too small to 15% too large.", "The moments on neptunium are the spins alone, without the orbital moment, which opposes the spin and is usually as large or larger. The real moments on neptunium, and their order, may be quite different, and in many such metals they vanish.", "DFT can miss strong correlation in the 5f bands of neptunium, so the real states at the Fermi level may be quite different.", "r²SCAN can give a metal moments that are too large, or that the real one lacks, and can choose the wrong order."], "caution": "Some of these results are doubtful; see the notes after them.", "structure": {"cell": {"a": 4.067, "c": 20.133}, "sites": [["Ca", "3a", 0, 0, 0], ["Np", "3b", 0, 0, 0.5], ["P", "6c", 0, 0, 0.2431]], "relaxed_in": "r²SCAN", "starting_structure": "a calculated one from the Alexandria database"}, "values": {"magnetic_order": "antiferromagnetic", "kind_of_order_is_decided_in_this_method": false, "net_moment_μB_per_formula_unit": 0.0, "site_moments_μB": {"Np": [3.17, -3.17], "P": [0.16, -0.16]}, "with_spin_orbit": {"sizes_of_spin_moments_μB": {"Np": 2.97, "P": 0.14}}, "without_it_on_the_same_k_points": {"sizes_of_spin_moments_μB": {"Np": 3.16, "P": 0.16}}, "list_of_orders": [{"order": "parallel spins", "energy_meV_per_magnetic_atom": 0}, {"order": "the ground state's order (spins opposed in none of the Np–Np pairs at 4.07 Å, none at 7.04 Å and all at 7.11 Å)", "energy_meV_per_magnetic_atom": 0.7}, {"order": "spins opposed in 1/3 of the Np–Np pairs at 4.07 Å, 2/3 at 7.04 Å and 1/6 at 7.11 Å", "energy_meV_per_magnetic_atom": 49}, {"order": "spins opposed in 2/3 of the Np–Np pairs at 4.07 Å, 1/3 at 7.04 Å and 1/3 at 7.11 Å", "energy_meV_per_magnetic_atom": 102}]}, "ground_state": {"method": "r²SCAN", "program": "dft", "energy_above_hull_meV_per_atom": 7}, "notes_on_the_results": {"notes": ["By their coarse meshes of k-points, the list's energies can be several meV off.", "The magnetic order is undecided, since the lowest states are too close to rank with confidence. One of them has a net moment of 3.0 μB per formula unit, and the values are for another. Spins are parallel out to 7.04 Å, and opposed in all of the Np–Np pairs at 7.11 Å and in none at 8.13 Å. The spins form alternating (001) layers, 6.7 Å apart.", "This is the lowest state found from seven collinear starts. The list's distances and energies, per Np, are from rougher runs with fewer k-points, on the structure relaxed from parallel spins. With the full k-points, and relaxed only where that promised a gain, this state lies 0.4 meV per Np below parallel spins. Relaxing this order promised next to no gain, so its structure is the one to which the parallel start relaxed. The list leaves out further states, from +104 up.", "Spin–orbit coupling takes the ground state's density of states at the Fermi level from 0.30 to 0.53 per eV per atom. So large a change may come from a sharp peak, and is then unreliable."]}}